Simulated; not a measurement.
{"formula": "Y8Se", "space_group": "P-62m", "property": "magnetic moments under pressure", "method": {"name": "r²SCAN, from cells of slightly less and more volume with the shape and atoms relaxed, at 0 K", "program": "dft", "known_error": "In our tests of r²SCAN on three strongly magnetic metals, the net moment's fall with pressure was within 12% of the measured one in two of them, but three times too small in YFe₂, and in 29 crystals whose d ln m/d ln V was 1 or more, another meta-GGA found no magnetic order in half, and typically differed by a factor of two in the rest."}, "caution": "The crystal's structure or ground state is in some doubt; see the notes after the results.", "values": {"log_moment_slope_with_log_volume": 2.12, "hydrostatic_bulk_modulus_GPa": 44.9}, "structure": {"cell": {"a": 9.191, "c": 3.809}, "sites": [["Y", "2c", "1/3", "2/3", 0], ["Y", "3f", 0.2527, 0, 0], ["Y", "3g", 0.6026, 0, 0.5], ["Se", "1b", 0, 0, 0.5]], "relaxed_in": "r²SCAN", "starting_structure": "a calculated one from the Open Quantum Materials Database"}, "ground_state": {"method": "r²SCAN", "program": "dft", "energy_above_hull_meV_per_atom": 43, "magnetic_order": "ferrimagnetic"}, "notes_on_the_results": {"notes": ["With 2% less and more volume (steps of 0.02 in ln V), and the shape and atoms relaxed, in the same magnetic order, the pressure changes by +0.93 and −0.87 GPa, which is a bulk modulus of 44.9 GPa. Each 1% of volume changes a by 0.36% and c by 0.29%.", "The integral of the spin density's size, which is 0.28 μB per atom, changes by −4.28% when squeezed and by +4.19% when stretched, so d ln m/d ln V is 2.12. The net moment changes by −0.078 and +0.058 μB per formula unit.", "The remaining notes are on the crystal's structure and ground state.", "DFT often gives a metal weak moments that the real one lacks, so this one's may not be real.", "In its magnetic order, a distortion shifts atoms by up to 0.02 Å, which is averaged out in the structure that is given."]}, "run_times": {"this_property": ["r²SCAN relaxation in a fixed cell, 9 runs (18 atoms, 160 k-points, spin-polarised): from 4.6 min (3 steps) to 9.9 min (4 steps) on 16 vCPUs (AMD EPYC), summing to 69 min."]}}